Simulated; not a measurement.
{"formula": "BiOBr", "space_group": "P4/nmm", "property": "relaxed structure and ground state", "method": {"name": "PBE", "program": "dft", "in_general": "The crystal is relaxed with density functional theory in a plane-wave PAW code, using PBE, a GGA functional, with spin. DFT starts from a learned potential's guess (PET-MAD or PET-OMat) where that lies near the starting structure, and from the starting structure too where the guess goes far. A few collinear magnetic orders are tried wherever a moment survives, and the relaxation keeps the starting symmetry unless such an order lowers it. All this is at 0 K, for perfectly ordered crystals, without zero-point energy, spin–orbit coupling, a Hubbard U or long-range dispersion forces.", "caveats": ["Spin–orbit coupling, which is left out, may narrow this gap. In our tests on 266 insulators with bismuth, pooled over methods from PBE and r²SCAN to hybrids and G₀W₀, it took 0.45 eV off the gap in the median, and up to 1.7."]}, "structure": {"origin_choice": 2, "cell": {"a": 3.948, "c": 9.459}, "sites": [["Bi", "2c", 0.25, 0.25, 0.1339], ["O", "2a", 0.75, 0.25, 0], ["Br", "2c", 0.25, 0.25, 0.6953]], "relaxed_in": "PBE", "starting_structure": "a measured one from the Crystallography Open Database", "before_relaxation": {"space_group": "P4/nmm", "origin_choice": 2, "cell": {"a": 3.916, "c": 8.077}, "sites": [["Bi", "2c", 0.25, 0.25, 0.154], ["O", "2a", 0.75, 0.25, 0], ["Br", "2c", 0.25, 0.25, 0.653]]}}, "values": {"volume_Å3_per_atom": 24.57, "density_g_per_cm3": 6.87, "formation_energy_eV_per_atom": -1.123, "band_gap_eV": 2.36, "least_direct_gap_eV": 2.71, "magnetic_order": "none"}, "measured": ["Measured at an unlisted temperature: a = 3.916 Å and c = 8.077 Å (Wyckoff, Crystal Structures, volume 1, 1963; COD 9009161). The relaxed volume is 19.0% larger. In the measured cell, the relaxed fractional coordinates put every atom within 0.35 Å of its measured place."], "notes_on_the_results": {"notes": ["Relaxed BiOBr: space group P4/nmm, 6 atoms in the primitive cell, 24.57 Å³ per atom, 6.87 g/cm³", "Neighbours: Bi has 4 O at 2.35 Å and 4 Br at 3.23 Å [BiO₄Br₄ square antiprism]. O has 4 Bi at 2.35 Å. Br has 4 Bi at 3.23 Å. The shortest Bi–Bi distance is 3.77 Å.", "The strongest bonds, judged by their lengths, form layers, and the shortest contact between those is Br–Br at 4.63 Å.", "Formation energy: −1.123 eV per atom, from rhombohedral Bi (space group R-3m), O₂ molecules and solid Br₂ (space group Cmce).", "Magnetism: no moments survive from a start with parallel spins.", "Band gap (PBE): 2.36 eV, indirect, from a point near k = (0.38, 0, 0.5) to Z. The least direct gap is 2.71 eV, at Z. Spin–orbit coupling, which is left out, may narrow this gap. In our tests on 266 insulators with bismuth, pooled over methods from PBE and r²SCAN to hybrids and G₀W₀, it took 0.45 eV off the gap in the median, and up to 1.7. Here k is in the reciprocal axes of the conventional cell."]}, "run_times": {"this_calculation": ["PBE single point (6 atoms, 64 k-points, spin-polarised): 2 s on 4 vCPUs (AMD EPYC).", "PBE relaxation, 3 runs (6 atoms): from 3 s (64 k-points, 2 steps) to 15 s (64 k-points, 18 steps) on 4 vCPUs (AMD EPYC), summing to 22 s.", "PBE single point with band energies, 2 runs (6 atoms, 64 k-points): 3 s (bands at 36 k-points) and 5 s (bands at 63 k-points) on 4 vCPUs (AMD EPYC).", "Together these used 2.1 vCPU-minutes."]}}